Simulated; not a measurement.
{"series": "Rh(MeCp)(chd)* + O* → Rh(MeCp)* + cyclo[CH(O)CHCH2CH2CHCH]* (MeCp is methylcyclopentadienyl, C6H7) (chd is 1,3-cyclohexadiene, C6H8) on Rh(211)", "what_changes": "the layer that covers the face", "about": "These values are gathered from the members' own records, and the series may have further members that aren't given here. A pair of members is compared in the methods that have both. The methods disagree on it if two put it in opposite orders, each by more than any stated margin, and it's otherwise too close to tell if one is within that margin. Signs are counted likewise. A percentage is null where the mean size is within the margin. Agreement between methods doesn't show that they're right.", "quantities": [{"quantity": "the top above the reactants, in eV", "methods_and_checks": ["Plane-wave PAW DFT. rev-vdW-DF2 made the structures and vibrations, from starts that learned potentials proposed, and r²SCAN+rVV10, optB88-vdW and RPBE are single points on those structures. optB88-vdW is close kin to rev-vdW-DF2, so their agreement shows little. RPBE has no dispersion, so it binds large fragments too weakly, to the slab and to each other. A star marks what is adsorbed. Energies are electronic, with no zero-point energy unless they say so. PET-MAD ran with D3 dispersion. A covered cell keeps its whole layer, and no barrier to getting through that is counted. Against 15 barriers of small molecules on Ru, Rh, Ir and NiAl, derived from measurements (three are those of functionals that match molecular beams, one of them RPBE), the mean absolute error was 0.41 eV (46% of the mean size) in rev-vdW-DF2, 0.50 (55%) in r²SCAN+rVV10, 0.35 (39%) in optB88-vdW and 0.16 (18%) in RPBE. On average rev-vdW-DF2 put the 7 from the gas 0.56 eV (77%) too low, the 5 splittings on the surface 0.29 eV (31%) too low and the 3 recombinations 0.28 eV (22%) too high. In rev-vdW-DF2, 29 differences between them of over 0.2 eV (0.87 on average) were 58% off, and 86% had the right sign. So rev-vdW-DF2 missed our pass mark (0.2 eV and 25%, with differences under 50% off and 85% right in sign). RPBE met it. Trends between faces are barely tested. No measured case had a halogen, a precursor or a large ligand, or was on Mo or a silicide. That check is of clean faces. Among spectators only two values were checked, water's binding among O on Ru and CO's barrier to burning among O on Rh (with 0.44 of a layer, against the measured 0.5), and the mean absolute error was 0.18 eV (20% of the mean size) in rev-vdW-DF2, 0.33 (37%) in r²SCAN+rVV10, 0.18 (21%) in optB88-vdW and 0.27 (30%) in RPBE. These are too few for a pass."], "members": [{"member": "none", "rev-vdW-DF2": 1.69, "r²SCAN+rVV10": 1.89, "optB88-vdW": 1.67, "RPBE": 1.58}, {"member": "O*, 14 in the cell, or 7.9 a nm²", "note": "The Rh–C distance is already 2.79 Å in the minimum before this saddle, which is past what counts as a bond. Its own record lists doubts. ", "rev-vdW-DF2": 1.56, "r²SCAN+rVV10": 1.99, "optB88-vdW": 1.59, "RPBE": 1.43}], "agreement": {"margin": 0.05, "all methods but RPBE": {"on_each_member's_sign": {"agree": 2, "disagree": 0}, "on_each_pair's_order": {"agree": 0, "disagree": 1}}, "all methods": {"on_each_member's_sign": {"agree": 2, "disagree": 0}, "on_each_pair's_order": {"agree": 0, "disagree": 1}}, "r²SCAN+rVV10 against rev-vdW-DF2": {"on_each_member's_sign": {"agree": 2, "disagree": 0}, "on_each_pair's_order": {"agree": 0, "disagree": 1}, "mean_difference": 0.315, "mean_absolute_difference_as_percent_of_the_mean_size": 19.4, "mean_absolute_difference_in_changes_between_members_as_percent_of_their_mean_size": 176.9}, "optB88-vdW against rev-vdW-DF2": {"on_each_member's_sign": {"agree": 2, "disagree": 0}, "on_each_pair's_order": {"agree": 1, "disagree": 0}, "mean_difference": 0.005, "mean_absolute_difference_as_percent_of_the_mean_size": 1.5, "mean_absolute_difference_in_changes_between_members_as_percent_of_their_mean_size": 38.5}, "RPBE against rev-vdW-DF2": {"on_each_member's_sign": {"agree": 2, "disagree": 0}, "on_each_pair's_order": {"agree": 1, "disagree": 0}, "mean_difference": -0.12, "mean_absolute_difference_as_percent_of_the_mean_size": 7.4, "mean_absolute_difference_in_changes_between_members_as_percent_of_their_mean_size": 15.4}}}]}